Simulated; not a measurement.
{"formula": "Ca2ScHfBi4", "space_group": "P2/m", "property": "surface energy and work function", "of": {"face": "(1 0 0)", "termination": "half a plane of CaSc, with Bi at 1.73 Å beneath it as cut"}, "method": {"name": "r²SCAN+rVV10 on a slab", "program": "dft", "known_error": "In our r²SCAN tests, work functions were 0.2 eV too low on average and up to 0.7 (37 faces of 16 crystals), and five elements' mean surface energies within 21% of measurement; compounds' are untested."}, "notes": ["The surface stress is rough: in our test on one face of a metal, it went from 0.8 to 1.9 N/m with the mesh and the thickness.", "The cut leaves half of one plane on each side, and a face that ends in a whole plane can have very different values.", "The cut breaks 8.9 Ca–Bi (3.21 to 3.22 Å) and 8.9 Sc–Bi (3.00 Å) bonds per nm², for the two new faces together.", "The slab is bare and stoichiometric. A learned potential (PET-OMat) chose its cut and starting positions, from which r²SCAN+rVV10 relaxed it. A reconstruction may have been missed, and no other thickness was tried.", "The values leave out spin–orbit coupling."], "values": {"surface_energy_J_per_m2": 1.13, "work_function_eV": 2.8, "tensile_surface_stress_averaged_over_directions_N_per_m": 0.0, "outer_atoms_move_out_from_slab_middle_A": {"Sc": -0.64, "Ca": -0.49}}, "structure": {"cell": {"a": 7.441, "b": 4.295, "c": 7.818, "beta": 108.43}, "sites": [["Ca", "1a", 0, 0, 0], ["Ca", "1e", 0.5, 0.5, 0], ["Sc", "1f", 0, 0.5, 0.5], ["Hf", "1g", 0.5, 0, 0.5], ["Bi", "2m", 0.2444, 0, 0.7263], ["Bi", "2n", 0.2601, 0.5, 0.2742]], "relaxed_in": "r²SCAN+rVV10", "starting_structure": "a calculated one from the Alexandria database", "slab": {"atoms": 32, "thickness_A": 14.1, "surface_cell": {"a": 7.82, "b": 8.59, "gamma": 90.0}}}, "ground_state": {"method": "r²SCAN+rVV10", "program": "dft", "energy_above_hull_meV_per_atom": 10, "magnetic_order": "none"}, "notes_on_the_results": {"notes": ["Another cut of this face gives 1.12 J/m², as the mean of its two sides.", "Another cut of this face gives 1.03 J/m², as the mean of its two sides."]}, "run_times": {"this_property": ["The learned potential PET-OMat, first guess at the structure, which DFT may not use (8 atoms): 6 s on 4 vCPUs (AMD EPYC).", "The learned potential PET-OMat, screening and relaxations of candidate slabs, 4 runs (at most 112 atoms): from 37 s (1 face) to 3.5 min (13 faces) on 16 vCPUs, summing to 6.3 min.", "r²SCAN+rVV10 relaxation in a fixed cell, 5 runs (cell with vacuum): from 24 s (16 atoms, 45 k-points, 4 steps) to 2.9 min (32 atoms, 25 k-points, 7 steps) on 16 vCPUs, summing to 5.7 min.", "r²SCAN+rVV10 single point, 9 runs: from 12 s (8 atoms, 1,001 k-points) to 99 s (32 atoms, 56 k-points, cell with vacuum) on 16 vCPUs, summing to 6.1 min.", "Together these used 4.8 vCPU-hours.", "These runs were for 5 cuts of its faces together."]}}